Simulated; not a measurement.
{"material": "amorphous SiO₂/largely crystalline HfO₂ with an oxide layer of 50% Ca and 50% Ga", "family": "dipole layers between amorphous silica and largely crystalline hafnia", "design": {"dopant": "Ca", "codopant": "Ga", "share": 50}, "added_cations_1e14_per_cm2": {"Ca": 3.63, "Ga": 3.63}, "method": "Learned potentials made this structure. NEP89 quenched the two films, and PET-MAD relaxed them, and then, with every mass set to 25 u, melted the middle of the stack at 5000 K, held it at 3200 K for 4.5 ps, cooled it to 1400 K in 9 ps and then to 100 K, and relaxed it. r²SCAN at 500 eV (PAW, Γ point, dipole correction) then relaxed it for up to 12 steps, towards 0.12 eV/Å. Atoms tagged 0 stayed where the potentials put them, and those tagged 2 moved as one body. The undoped stacks' and crystalline oxides' values were calculated beforehand in the DFT code, with the same PAW files. A threshold shift is the vacuum step of a blank, which is the same stack with a layer of HfO₂, less this stack's.", "check_against_measurements": "This method missed its check: for six elements, differences between mean shifts were 0.32 V off, where 0.25 was allowed and predicting no change gives 0.44. That supports a large change's direction, and not its size. The other quantities are unchecked. No measured shift was compared for Ca. No measured shift was compared for Ga.", "limits": "There is no silicon channel, gate metal or fixed charge, and the layer was put at the interface by hand. The potentials have no explicit long-range electrostatics. PET-MAD's energies favour large dipoles more than r²SCAN's do, so it probably exaggerates differences between layers. The slab's free faces can set its gap. The melt's height is fixed by an assumed volume for each oxide, which the added thickness mostly repeats.", "note": "This is one small glass. Its step scatters from glass to glass by 0.6 to 1.2 V, depending on the layer, so only the mean of many is a prediction. A state's shares are as the DFT code divides it among the atoms, and another division would give other shares.", "zero_of_the_shifts": "The blank only adds HfO₂ to HfO₂, which should shift nothing, yet its vacuum step lies 0.26 ± 0.05 V from that of the stack with no layer, for an unknown cause. So the zero of these shifts is unsure by about that much, and those from the blank were mostly more negative than the measured ones.", "threshold_shift_of_all_cells_V": {"mean": -0.454, "standard_error": 0.081, "cells": 127, "mean_from_the_stack_with_no_layer": -0.193}, "r2SCAN": {"vacuum_step_hafnia_less_silica_eV": -1.393, "slab_gap_eV": 4.195, "highest_filled_state_shares": {"O": 0.95, "Si": 0.04, "Hf": 0.0, "Ga": 0.0, "Ca": 0.01}, "lowest_empty_state_shares": {"O": 0.4, "Si": 0.0, "Hf": 0.6, "Ga": 0.0, "Ca": 0.0}, "threshold_shift_V": 0.248, "largest_force_left_eV_per_angstrom": 0.103, "dopants": {"Ca": {"effective_coordination_number": 5.18, "oxygen_bond_angstrom": 2.373, "share_of_its_oxygens_on_Si": 0.39, "share_of_its_oxygens_on_Hf": 0.61}, "Ga": {"effective_coordination_number": 3.88, "oxygen_bond_angstrom": 1.844, "share_of_its_oxygens_on_Si": 0.4, "share_of_its_oxygens_on_Hf": 0.6}}, "Si_O_Si_bridges": 44, "oxygens_on_one_Si": 8, "O_O_bonds": 0}, "structure_from_the_learned_potentials": {"cell_angstrom": [10.5, 10.5, 29.0], "elements": "O O O O O O O O O Si O O Si Si O Si Si Si O O O O O O O Si O O O O O Si O O O O O O O O O O Si Si Si O Si O O O Si O O O Si Si O O Si Si Si O Si O Si Si O O Si O Si Si O Hf O O Hf Hf Hf O O Hf Hf O O O O Hf O O O O Hf Hf Hf Hf Hf O O O O Hf Hf O O O Hf O Hf O O O Hf Hf O O Hf O O Hf O Hf O O O Hf Hf O O O O O O Hf O O O O O O O O O O O Ga O Ca O O O Ga Ca Ca O O Ca Ga O O O Ga", "tags": "011011101101010001010010001001110010000111001101111111010001000001001111211122121221111211221111112221122222122211212222221212211111221222121111111111111111111111", "positions_angstrom": [[2.528, 2.356, 7.989], [1.66, 8.954, 13.25], [9.556, 0.894, 10.75], [9.384, 2.866, 5.716], [2.731, 3.012, 12.358], [0.596, 4.597, 11.926], [0.49, 1.953, 12.769], [5.701, 1.542, 8.374], [4.058, 2.032, 10.321], [1.599, 8.056, 10.052], [9.777, 0.232, 5.985], [0.672, 6.931, 10.788], [1.121, 2.605, 8.763], [9.509, 1.591, 12.218], [4.651, 5.591, 5.446], [5.046, 5.304, 8.6], [5.757, 1.38, 6.761], [9.743, 9.86, 10.074], [10.267, 6.33, 7.801], [8.792, 0.625, 13.381], [6.161, 8.542, 8.103], [0.676, 4.146, 8.606], [4.314, 8.908, 12.962], [8.3, 8.687, 6.434], [2.06, 7.514, 8.586], [2.782, 2.344, 6.37], [2.828, 0.366, 11.86], [6.246, 7.569, 5.66], [6.214, 5.723, 7.568], [9.017, 8.918, 11.119], [0.853, 9.487, 10.049], [10.203, 5.758, 11.274], [2.756, 3.814, 5.682], [6.211, 10.37, 6.287], [6.61, 2.144, 10.797], [10.495, 1.789, 7.921], [9.468, 9.701, 8.44], [2.093, 6.323, 6.277], [4.251, 1.66, 6.148], [2.89, 8.321, 10.962], [1.449, 2.126, 10.265], [5.662, 8.921, 10.682], [6.706, 8.83, 6.606], [8.045, 3.649, 6.302], [2.898, 9.297, 12.257], [6.592, 2.218, 13.775], [3.29, 5.213, 6.265], [7.169, 6.861, 10.257], [9.009, 6.315, 12.285], [4.792, 6.671, 9.445], [2.76, 1.829, 11.201], [5.499, 4.034, 9.458], [6.505, 10.21, 12.887], [6.724, 7.606, 12.735], [1.117, 7.121, 7.315], [7.207, 0.688, 13.959], [1.428, 1.684, 5.721], [7.371, 4.934, 5.474], [9.78, 4.975, 8.568], [1.229, 3.411, 12.853], [6.162, 5.963, 5.963], [6.855, 2.518, 6.326], [9.676, 9.382, 6.869], [8.59, 4.231, 7.742], [10.389, 1.69, 6.289], [5.981, 7.791, 9.558], [3.717, 4.89, 7.795], [0.492, 8.458, 6.624], [5.798, 8.904, 12.305], [9.297, 5.174, 10.073], [5.48, 2.424, 9.703], [7.374, 6.407, 11.81], [3.494, 9.14, 23.554], [3.563, 4.245, 18.148], [1.688, 3.235, 17.99], [5.335, 2.97, 17.653], [1.746, 2.739, 23.124], [1.746, 7.988, 23.122], [0.043, 4.307, 18.351], [6.997, 6.699, 23.49], [3.603, 2.798, 19.576], [3.495, 5.324, 22.023], [5.246, 7.987, 23.122], [3.481, 0.29, 19.885], [8.791, 6.809, 15.072], [3.404, 4.298, 16.061], [7.054, 5.588, 19.889], [10.499, 0.074, 22.023], [9.281, 8.236, 17.943], [8.804, 3.282, 17.952], [10.493, 3.89, 23.547], [5.244, 9.454, 21.734], [1.743, 1.736, 19.458], [5.284, 1.532, 19.389], [5.308, 6.872, 19.462], [10.186, 7.147, 16.429], [6.982, 4.231, 18.158], [6.834, 8.171, 19.14], [10.496, 6.7, 23.49], [3.497, 1.45, 23.496], [1.746, 4.203, 21.732], [6.956, 9.751, 17.343], [3.232, 9.661, 17.95], [8.748, 9.458, 21.73], [1.748, 1.477, 21.542], [8.749, 6.729, 21.536], [8.746, 2.737, 23.117], [10.496, 9.141, 23.548], [8.706, 1.669, 19.437], [6.993, 3.888, 23.543], [5.242, 1.475, 21.536], [6.997, 1.448, 23.487], [8.519, 7.089, 19.395], [1.962, 6.956, 19.394], [5.246, 6.726, 21.538], [3.75, 8.067, 19.204], [5.244, 2.738, 23.117], [8.745, 4.206, 21.729], [8.751, 1.478, 21.534], [10.495, 5.323, 22.022], [1.748, 6.725, 21.539], [6.996, 0.072, 22.021], [8.473, 0.505, 17.8], [3.496, 3.891, 23.55], [10.48, 0.385, 19.841], [6.995, 5.323, 22.022], [3.496, 0.073, 22.028], [10.457, 5.938, 19.698], [6.929, 2.851, 19.63], [3.217, 9.2, 16.048], [3.536, 5.568, 19.903], [5.191, 0.058, 17.844], [1.748, 9.452, 21.73], [8.747, 7.99, 23.118], [6.973, 0.364, 19.928], [3.495, 6.698, 23.494], [10.496, 1.449, 23.494], [5.243, 4.205, 21.727], [1.455, 8.432, 18.204], [6.996, 9.139, 23.547], [10.476, 2.906, 19.813], [1.931, 5.686, 17.907], [1.462, 6.786, 15.301], [10.466, 5.011, 16.392], [0.091, 8.936, 15.541], [6.999, 3.208, 12.167], [8.355, 5.922, 17.742], [9.105, 4.499, 14.563], [1.936, 0.641, 17.79], [5.288, 5.558, 17.97], [6.725, 5.004, 12.302], [1.895, 8.587, 15.038], [9.487, 8.679, 13.272], [5.27, 3.28, 15.396], [1.032, 3.965, 14.331], [8.805, 3.052, 12.392], [10.487, 10.098, 17.594], [7.254, 6.469, 16.136], [7.087, 0.18, 15.47], [7.001, 4.661, 15.879], [6.517, 8.044, 16.428], [1.779, 5.007, 15.691]]}, "structure_after_r2SCAN": {"cell_angstrom": [10.5, 10.5, 29.0], "elements": "O O O O O O O O O Si O O Si Si O Si Si Si O O O O O O O Si O O O O O Si O O O O O O O O O O Si Si Si O Si O O O Si O O O Si Si O O Si Si Si O Si O Si Si O O Si O Si Si O Hf O O Hf Hf Hf O O Hf Hf O O O O Hf O O O O Hf Hf Hf Hf Hf O O O O Hf Hf O O O Hf O Hf O O O Hf Hf O O Hf O O Hf O Hf O O O Hf Hf O O O O O O Hf O O O O O O O O O O O Ga O Ca O O O Ga Ca Ca O O Ca Ga O O O Ga", "tags": "011011101101010001010010001001110010000111001101111111010001000001001111211122121221111211221111112221122222122211212222221212211111221222121111111111111111111111", "positions_angstrom": [[2.528, 2.356, 7.989], [1.654, 9.028, 13.102], [9.58, 0.923, 10.71], [9.384, 2.866, 5.716], [2.73, 3.006, 12.394], [0.642, 4.605, 11.891], [0.483, 1.952, 12.756], [5.701, 1.542, 8.374], [4.108, 2.128, 10.347], [1.61, 8.072, 10.042], [9.777, 0.232, 5.985], [0.706, 6.939, 10.783], [1.121, 2.605, 8.763], [9.506, 1.649, 12.162], [4.651, 5.591, 5.446], [5.046, 5.304, 8.6], [5.757, 1.38, 6.761], [9.744, 9.881, 10.061], [10.267, 6.33, 7.801], [8.728, 0.718, 13.299], [6.161, 8.542, 8.103], [0.676, 4.146, 8.606], [4.323, 8.878, 12.923], [8.3, 8.687, 6.434], [2.06, 7.514, 8.586], [2.782, 2.344, 6.37], [2.927, 0.392, 11.8], [6.246, 7.569, 5.66], [6.214, 5.723, 7.568], [8.977, 8.956, 11.086], [0.848, 9.493, 10.052], [10.239, 5.767, 11.26], [2.756, 3.814, 5.682], [6.211, 10.37, 6.287], [6.701, 2.171, 10.732], [10.495, 1.789, 7.921], [9.468, 9.701, 8.44], [2.093, 6.323, 6.277], [4.251, 1.66, 6.148], [2.937, 8.348, 10.886], [1.48, 2.144, 10.263], [5.68, 8.955, 10.656], [6.706, 8.83, 6.606], [8.045, 3.649, 6.302], [2.941, 9.323, 12.178], [6.566, 2.369, 13.656], [3.29, 5.213, 6.265], [7.206, 6.905, 10.227], [9.05, 6.346, 12.263], [4.811, 6.666, 9.458], [2.8, 1.868, 11.194], [5.552, 4.051, 9.443], [6.43, 10.316, 12.842], [6.78, 7.693, 12.707], [1.117, 7.121, 7.315], [7.151, 0.835, 13.867], [1.428, 1.684, 5.721], [7.371, 4.934, 5.474], [9.78, 4.975, 8.568], [1.215, 3.411, 12.854], [6.162, 5.963, 5.963], [6.855, 2.518, 6.326], [9.676, 9.382, 6.869], [8.59, 4.231, 7.742], [10.389, 1.69, 6.289], [5.987, 7.804, 9.552], [3.717, 4.89, 7.795], [0.492, 8.458, 6.624], [5.81, 8.961, 12.276], [9.308, 5.184, 10.074], [5.526, 2.443, 9.689], [7.424, 6.489, 11.782], [3.452, 9.536, 23.338], [3.527, 4.602, 17.94], [1.637, 3.584, 17.781], [5.281, 3.306, 17.446], [1.703, 3.136, 22.908], [1.704, 8.385, 22.906], [-0.004, 4.638, 18.187], [6.955, 7.096, 23.274], [3.557, 3.17, 19.367], [3.452, 5.721, 21.807], [5.204, 8.384, 22.906], [3.421, 0.664, 19.672], [8.743, 7.083, 14.896], [3.374, 4.612, 15.868], [7.009, 5.945, 19.673], [10.457, 0.471, 21.807], [9.238, 8.564, 17.748], [8.759, 3.607, 17.752], [10.451, 4.286, 23.331], [5.202, 9.851, 21.518], [1.703, 2.078, 19.232], [5.229, 1.894, 19.167], [5.268, 7.222, 19.242], [10.123, 7.401, 16.271], [6.938, 4.562, 17.947], [6.802, 8.525, 18.978], [10.454, 7.097, 23.274], [3.455, 1.846, 23.28], [1.704, 4.6, 21.516], [6.919, 10.032, 17.273], [3.194, 10.013, 17.731], [8.706, 9.855, 21.514], [1.706, 1.874, 21.326], [8.707, 7.126, 21.32], [8.703, 3.134, 22.901], [10.454, 9.538, 23.332], [8.663, 2.012, 19.215], [6.951, 4.285, 23.327], [5.2, 1.872, 21.32], [6.955, 1.845, 23.271], [8.479, 7.425, 19.194], [1.925, 7.32, 19.183], [5.203, 7.123, 21.322], [3.721, 8.414, 18.958], [5.202, 3.135, 22.901], [8.703, 4.603, 21.513], [8.709, 1.875, 21.318], [10.453, 5.72, 21.806], [1.706, 7.122, 21.323], [6.954, 0.468, 21.805], [8.446, 0.82, 17.613], [3.454, 4.288, 23.334], [10.448, 0.75, 19.62], [6.952, 5.72, 21.806], [3.454, 0.47, 21.812], [10.408, 6.296, 19.497], [6.876, 3.202, 19.421], [3.19, 9.47, 15.857], [3.506, 5.94, 19.683], [5.143, 0.384, 17.668], [1.706, 9.849, 21.514], [8.705, 8.387, 22.902], [6.924, 0.716, 19.701], [3.453, 7.095, 23.278], [10.454, 1.846, 23.278], [5.201, 4.601, 21.512], [1.41, 8.801, 18.032], [6.954, 9.536, 23.331], [10.433, 3.264, 19.628], [1.865, 6.035, 17.708], [1.386, 6.989, 15.114], [10.388, 5.281, 16.211], [0.076, 9.16, 15.368], [7.047, 3.304, 12.058], [8.315, 6.254, 17.534], [9.022, 4.703, 14.438], [1.896, 0.99, 17.559], [5.25, 5.905, 17.751], [6.771, 5.091, 12.278], [1.882, 8.768, 14.896], [9.477, 8.767, 13.222], [5.21, 3.56, 15.177], [0.98, 3.996, 14.314], [8.848, 3.134, 12.304], [10.451, 10.429, 17.345], [7.18, 6.78, 15.929], [7.032, 0.405, 15.386], [6.941, 4.961, 15.692], [6.465, 8.343, 16.306], [1.704, 5.216, 15.527]]}, "run_times": ["melt and quench of 2 cells with the learned potential PET-MAD, 64 runs (162 atoms): 1,924 to 5,153 s each on 4 vCPUs (AMD EPYC, Intel Xeon).", "r²SCAN relaxation, 127 runs (162 atoms): 104 to 951 s each on 16 vCPUs (AMD EPYC, Intel Xeon).", "HSE06 single point, 4 runs (162 atoms): 453 to 1,264 s each on 16 vCPUs (AMD EPYC, Intel Xeon)."]}